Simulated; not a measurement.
{"formula": "CaTiNi2", "space_group": "P4/mmm", "property": "relaxed structure and formation energy", "method": {"name": "r²SCAN", "program": "dft", "known_error": "On alloys and other crystals with few anions or none in our tests, it missed measured formation enthalpies by 0.05 eV per atom and volumes by 1.5% on average. Its competing phases and elements may have used any of our builds. Put on one zero, their energies agreed within 0.13 meV per atom in nine of ten, but about one magnetic run in fifty ended in another state."}, "notes": ["A learned potential took the relaxation's first steps, and DFT finished it. No distortion of lower symmetry was looked for, except any that an order of spins or orbitals brings, so the crystal may be unstable against one.", "The hull is built from a list of measured and predicted phases of these elements, in the same method. Most of those were relaxed by a learned potential and then loosely by DFT, which in a few left the potential's cell as it was.", "In our tests the cohesive energies of 22 transition metals missed by 0.4 eV per atom on average, and a compound carries its elements' errors in proportion.", "The states at the Fermi level are averaged over about 0.1 eV.", "Our list of phases has no other structure of this formula, so none was compared."], "structure": {"cell": {"a": 3.089, "c": 6.818}, "sites": [["Ca", "1a", 0, 0, 0], ["Ti", "1b", 0, 0, 0.5], ["Ni", "2h", 0.5, 0.5, 0.3139]], "relaxed_in": "r²SCAN", "before_relaxation": {"source": "a calculated one from the Alexandria database", "space_group": "P4/mmm", "cell": {"a": 3.11, "c": 6.872}, "sites": [["Ca", "1a", 0, 0, 0], ["Ti", "1b", 0, 0, 0.5], ["Ni", "2h", 0.5, 0.5, 0.3126]]}}, "values": {"formation_energy_eV_per_atom": -0.202, "energy_above_hull_meV_per_atom": 131, "cohesive_energy_eV_per_atom": 4.22, "band_gap_eV": 0.0, "states_at_fermi_level_per_eV_per_atom": 0.69, "unenhanced_sommerfeld_coefficient_mJ_per_K2_per_mol_of_atoms": 1.62, "density_g_per_cm3": 5.24, "volume_Å3_per_atom": 16.27, "magnetic_order": "none", "dimensions_of_bonding": 3, "is_polar": false, "nearest_neighbours_Å": {"Ti–Ni": 2.53, "Ca–Ni": 3.06}, "neighbours": {"Ca": "8 Ni at 3.06 Å and 4 Ca at 3.09 Å", "Ti": "8 Ni at 2.53 Å and 4 Ti at 3.09 Å", "Ni": "4 Ti at 2.53 Å, 5 Ni (1 at 2.54 and 4 at 3.09 Å) and 4 Ca at 3.06 Å"}, "shortest_distances_of_other_pairs_Å": {"Ca–Ti": 3.41}, "lowest_mixture_of_other_formulas": [{"formula": "TiNi3", "space_group": "P6_3/mmc", "share_of_atoms": 0.5, "formation_energy_eV_per_atom": -0.465, "structure_is_from": "the Materials Project"}, {"formula": "TiNi", "space_group": "Cmcm", "share_of_atoms": 0.25, "formation_energy_eV_per_atom": -0.4, "structure_is_from": "the Materials Project"}, {"formula": "Ca", "share_of_atoms": 0.25}], "energy_above_that_mixture_meV_per_atom": 131}, "notes_on_the_results": {"notes": ["The formation energy is relative to fcc Ca, ω-Ti (lower in r²SCAN than its usual form) and ferromagnetic fcc Ni.", "No lower state came from starting with parallel or opposed spins."]}, "run_times": {"relaxation_and_ground_state": ["The learned potential PET-OMat, first guess at the structure, which DFT may not use (4 atoms): 6 s on 4 vCPUs (AMD EPYC).", "r²SCAN single point, 11 runs: from 6 s (4 atoms, 512 k-points, light settings) to 26 s (8 atoms, 256 k-points, spin-polarised, light settings) on 4 vCPUs (Intel Xeon), summing to 2.5 min.", "r²SCAN relaxation (4 atoms, 576 k-points, 5 steps): 16 s on 4 vCPUs (Intel Xeon).", "r²SCAN relaxation (4 atoms, 3,150 k-points, 5 steps): 20 s on 16 vCPUs (Intel Xeon).", "r²SCAN single point with band energies (4 atoms, 648 k-points, bands at 288 k-points): 11 s on 4 vCPUs (Intel Xeon).", "Together these used 18 vCPU-minutes."]}}